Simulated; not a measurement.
{"formula": "Mn(NO3)2", "space_group": "Pa-3", "property": "electric field gradients and quadrupole couplings", "method": {"name": "r²SCAN+U (U = 1.7 eV on Mn)", "program": "dft", "known_error": "In our tests on 74 crystals, none a known magnet or with a U, 83 quadrupole couplings lay typically 10% from the measured ones, but small ones can be far off, and in four salts with nearly degenerate d orbitals Fe's Mössbauer splittings were mostly 1.6 to 3 times too large."}, "notes": ["The gradients are for atoms at rest. Vzz is the tensor's principal value of largest size. A coupling is the size of eQVzz/h, for the isotope's tabulated quadrupole moment Q (Stone, IAEA, INDC(NDS)-0833, 2021).", "The gradients are those of the magnetic state, whose order, uneven filling of the orbitals or slight distortion can give a site a gradient or an asymmetry that the structure's symmetry forbids. Where it makes a site's atoms differ, the largest is given. An NQR line leaves out the hyperfine field of that order, which would split it.", "The remaining notes are on the crystal's structure and ground state.", "In our tests on oxides of divalent Mn or Ni, the gap in r²SCAN with a U was mostly too narrow, by up to 1.8 eV.", "r²SCAN+U can choose the wrong magnetic order, or give one to a crystal that really has none."], "caution": "The crystal's structure or ground state is in some doubt; see the notes after the results.", "values": {"sites": {"Mn": {"Vzz_1e21_V_per_m2": -2.22, "asymmetry": 0.0, "Vzz_axis": "along ⟨111⟩", "isotope": "55Mn", "quadrupole_coupling_size_MHz": 17.7, "highest_NQR_line_MHz": 5.3}, "N": {"Vzz_1e21_V_per_m2": -0.72, "asymmetry": 0.0, "isotope": "14N", "quadrupole_coupling_size_MHz": 0.358, "highest_NQR_line_MHz": 0.269}, "O": {"Vzz_1e21_V_per_m2": 21.5, "asymmetry": 0.68, "isotope": "17O", "quadrupole_coupling_size_MHz": 13.3, "highest_NQR_line_MHz": 3.72}}}, "structure": {"cell": {"a": 7.664}, "sites": [["Mn", "4a", 0, 0, 0], ["N", "8c", 0.3268, 0.3268, 0.3268], ["O", "24d", 0.0534, 0.7168, 0.3172]], "relaxed_in": "r²SCAN+U (U = 1.7 eV on Mn)", "starting_structure": "a measured one from the Crystallography Open Database"}, "ground_state": {"method": "r²SCAN+U", "program": "dft", "energy_above_hull_meV_per_atom": 0, "magnetic_order": "antiferromagnetic"}, "notes_on_the_results": {"notes": ["Among the atoms of Mn, Vzz lies along 4 different directions.", "By Löwdin's projections, Mn's d orbitals hold 5.17 electrons, and dxy + dx²−y² − (dxz + dyz)/2 − dz² is 0.00, with z along the axis of Vzz. These counts move charge from anions to cations, so they compare only between sites with like neighbours, and to about 0.03 electron. A positive imbalance makes Vzz more positive, but uneven p orbitals, which aren't counted, often outweigh it.", "The remaining notes are on the crystal's structure and ground state.", "Its volume ends 6% larger than in the measured structure from which it began, which is beyond the usual error."]}, "run_times": {"this_property": ["r²SCAN+U single point with electric field gradients (36 atoms, 5×5×5 k-mesh, spin-polarised): 41 s on 16 vCPUs (AMD EPYC).", "r²SCAN+U single point (36 atoms, 5×5×5 k-mesh, spin-polarised): 60 s on 16 vCPUs (AMD EPYC).", "Together these used 27 vCPU-minutes."]}}